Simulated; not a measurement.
{"formula": "Mg2Ir2In", "space_group": "P4/mbm", "property": "relaxed structure and formation energy", "method": {"name": "r²SCAN", "program": "our DFT code", "known_error": "On alloys and other crystals with few anions or none in our tests, it missed measured formation enthalpies by 0.05 eV per atom and volumes by 1.5% on average. Its competing phases and elements may have used any of our builds. Put on one zero, their energies agreed within 0.13 meV per atom in nine of ten, but about one magnetic run in fifty ended in another state."}, "notes": ["A learned potential took the relaxation's first steps, and DFT finished it. No distortion of lower symmetry was looked for, except any that an order of spins or orbitals brings, so the crystal may be unstable against one.", "The values with spin–orbit coupling rest on a further run, with no atom moved. All the others leave it out. In our tests on six compounds, our DFT code and VASP differed by 0.01 eV per atom on average in the coupling's effect on the formation energy.", "The hull is built from a list of measured and predicted phases of these elements, in the same method. Most of those were relaxed by a learned potential and then loosely by DFT, which in a few left the potential's cell as it was.", "In our tests the cohesive energies of 22 transition metals missed by 0.4 eV per atom on average, and a compound carries its elements' errors in proportion.", "The states at the Fermi level are averaged over about 0.1 eV.", "The formation energy is relative to hcp Mg, fcc Ir and tetragonal In.", "Our list of phases has no other structure of this formula, so none was compared."], "values": {"formation_energy_eV_per_atom": -0.328, "energy_above_hull_meV_per_atom": 79, "cohesive_energy_eV_per_atom": 4.34, "band_gap_eV": 0.0, "states_at_fermi_level_per_eV_per_atom": 0.18, "unenhanced_sommerfeld_coefficient_mJ_per_K2_per_mol_of_atoms": 0.42, "density_g_per_cm3": 9.95, "volume_Å3_per_atom": 18.29, "magnetic_order": "none", "formation_energy_with_spin_orbit_eV_per_atom": -0.304, "band_gap_with_spin_orbit_eV": 0.0, "states_at_fermi_level_with_spin_orbit_per_eV_per_atom": 0.22, "dimensions_of_bonding": 3, "is_polar": false, "nearest_neighbours_Å": {"Ir–Ir": 2.49, "Ir–In": 2.61, "Mg–Ir": 2.82}, "neighbours": {"Mg": "6 Ir (2 at 2.82 and 4 at 2.85 Å), 1 Mg at 3.07 Å and 4 In at 3.24 Å", "Ir": "1 Ir at 2.49 Å, 2 In at 2.61 Å and 6 Mg (2 at 2.82 and 4 at 2.85 Å)", "In": "4 Ir at 2.61 Å and 8 Mg at 3.24 Å [distorted cuboctahedron]"}, "lowest_mixture_of_other_formulas": [{"formula": "MgIrIn", "space_group": "P4_2/mmc", "share_of_atoms": 0.6, "formation_energy_eV_per_atom": -0.412, "structure_is_by_analogy": true}, {"formula": "MgIr", "space_group": "Cmce", "share_of_atoms": 0.4, "formation_energy_eV_per_atom": -0.401, "structure_is_from": "the Materials Project"}], "energy_above_that_mixture_meV_per_atom": 79}, "structure": {"cell": {"a": 6.671, "c": 4.111}, "sites": [["Mg", "4g", 0.1625, 0.6625, 0], ["Ir", "4h", 0.3679, 0.8679, 0.5], ["In", "2b", 0, 0, 0.5]], "relaxed_in": "r²SCAN", "before_relaxation": {"source": "a calculated one from the Alexandria database", "space_group": "P4/mbm", "cell": {"a": 6.732, "c": 4.128}, "sites": [["Mg", "4g", 0.1619, 0.6619, 0], ["Ir", "4h", 0.3675, 0.8675, 0.5], ["In", "2b", 0, 0, 0.5]]}}, "notes_on_the_results": {"notes": ["No lower state came from starting with parallel spins."]}, "run_times": {"relaxation_and_ground_state": ["The learned potential PET-MAD, first guess at the structure, which DFT may not use (10 atoms): 12 s on 4 vCPUs (AMD EPYC).", "Our DFT code, r²SCAN single point, 5 runs (10 atoms): from 9 s (180 k-points, light settings) to 24 s (180 k-points, spin-polarised, light settings) on 4 vCPUs (Intel Xeon), summing to 86 s.", "Our DFT code, r²SCAN relaxation (10 atoms, 192 k-points, 5 steps): 19 s on 4 vCPUs (Intel Xeon).", "Our DFT code, r²SCAN single point with band energies (10 atoms, 250 k-points, bands at 138 k-points): 7 s on 16 vCPUs (AMD EPYC).", "Our DFT code, r²SCAN single point with density of states (10 atoms, 108 k-points, 864-point k-mesh for the density of states): 26 s on 4 vCPUs (Intel Xeon).", "Our DFT code, r²SCAN+SOC single point with density of states (10 atoms, 108 k-points, 864-point k-mesh for the density of states): 17 s on 16 vCPUs (AMD EPYC).", "Together these used 16 vCPU-minutes."]}}